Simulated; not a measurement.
{"formula": "K2CdSi", "space_group": "Cmcm", "property": "refractive index and optical absorption", "method": {"name": "r²SCAN by independent particles, moved to HSE06's gap, without excitons, local fields, phonons or spin–orbit coupling", "program": "dft", "known_error": "In our tests on 54 crystals with direct gaps over 1.2 eV, it missed the refractive index measured below the gap by 3% on average, while Abbe numbers were about a quarter too high, and absorption near the edge was often only half the measured."}, "caution": "The crystal's structure or ground state is in some doubt; see the notes after the results.", "structure": {"cell": {"a": 10.481, "b": 8.093, "c": 6.258}, "sites": [["K", "8g", 0.17, 0.3615, 0.25], ["Cd", "4a", 0, 0, 0], ["Si", "4c", 0, 0.7512, 0.25]], "relaxed_in": "r²SCAN", "starting_structure": "a calculated one from the Alexandria database"}, "values": {"refractive_index_at_long_wavelengths": 3.14, "electronic_permittivity": 9.84, "refractive_index_at_589_nm": 4.32, "refractive_index_at_589_nm_by_polarisation": {"along a": 3.41, "along b": 4.64, "along c": 4.8}, "birefringence_at_long_wavelengths": 0.627, "birefringence_at_589_nm": 1.391, "abbe_number": null, "onset_of_direct_absorption_at_1_per_μm_eV": 0.83, "onset_above_band_gap_eV": 0.41, "onset_of_direct_absorption_at_10_per_μm_eV": 1.8, "direct_absorption_at_589_nm_per_μm": 44, "efficiency_of_an_ideal_solar_cell_0.5_μm_thick_by_direct_absorption_percent": 8.1}, "ground_state": {"method": "r²SCAN", "program": "dft", "energy_above_hull_meV_per_atom": 23, "magnetic_order": "none"}, "notes_on_the_results": {"notes": ["Every transition is moved up by 0.22 eV, which makes the least direct gap 0.75 eV, as in HSE06. The band gap in HSE06 is 0.42 eV, and without phonons nothing is absorbed between the two.", "The transition across r²SCAN's least direct gap, at Γ, is weak: its Kane energy 2|p|²/m is 0.22 eV, as a mean over polarisations (0.67 along a, 0.00 along b and 0.00 along c). The first transition at that point whose mean Kane energy is 1 eV or more lies 0.82 eV higher.", "Some polarisation reaches 1 per μm at 0.75 eV, and at 1.13 eV all of them do, a spread of 0.37 eV. By axis, it is first reached at 0.75 eV along a, 0.99 eV along b and 1.13 eV along c.", "Up to 8 eV, the mean ε₂, smoothed by 0.1 eV, has peaks of 1.9 at 1.1 eV, 16 at 2.2 eV, 15 at 2.6 eV and 5.9 at 4.9 eV.", "Light of 589 nm lies above the direct gap, so the index there is the real part of a complex one, which we haven't tested and which can change fast with the wavelength. The mean index doesn't rise from 656 nm to 486, where it is 4.56 and 3.67, so it has no Abbe number.", "Sunlight (AM1.5G) offers 66.8 mA/cm² above the band gap of 0.42 eV, of which a film 500 nm thick on a mirror, with no reflection at its front, absorbs 53.2 by direct transitions. With only the radiative loss of a perfect absorber with that gap, a film's efficiency would be 8.1%.", "The onsets share the error of HSE06's gap. In our tests on 27 semiconductors to which it gave under 1 eV, HSE06 missed the measured gap by 0.2 eV on average.", "The remaining notes are on the crystal's structure and ground state.", "In r²SCAN, a gap as narrow as this crystal's is often half the real one, or less."]}, "run_times": {"this_property": ["HSE06 single point with band energies, 2 runs (8 atoms, 64 k-points): 23 s (bands at 4 k-points) and 28 s (bands at 2 k-points) on 16 vCPUs (Intel Xeon).", "r²SCAN single point with independent-particle optics (8 atoms, 144 k-points, 72-point k-mesh for the optics, 89 bands, k·p interpolation between the k-points): 56 s on 4 vCPUs (Intel Xeon).", "r²SCAN single point with independent-particle optics (8 atoms, 144 k-points, 1 k-point for the optics, 14 empty bands): 23 s on 4 vCPUs (Intel Xeon).", "Together these used 19 vCPU-minutes."]}}